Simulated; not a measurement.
{"formula": "MnTaV2O8", "space_group": "Cmmm", "property": "Bader charges", "method": {"name": "r²SCAN+U (U = 1.7 eV on Mn and 1 eV on V), with Bader's analysis of the density", "program": "our DFT code", "known_error": "In our tests on over 100 crystals, our DFT code's and VASP's mean charges of an element differed by 0.01 e in the median, and by about 0.3 e at most, in perchlorates, where our DFT code's match a calculation with all the electrons."}, "notes": ["Sites are numbered by element in the order of the structure's list, and are given only where an element's atoms differ by 0.05 e or more.", "A Bader charge is not an oxidation state: in a salt it's usually smaller, and in an alloy it also counts how the atoms share the space.", "Our own script averages the atoms' charges, and gives any maximum of the density on a bond between two like atoms of a non-metal or metalloid to those atoms.", "The values leave out spin–orbit coupling.", "The remaining notes are on the crystal's structure and ground state.", "In our tests on oxides, the gap in r²SCAN with a U missed measured ones by 0.5 eV on average, and was about as often too wide as too narrow.", "r²SCAN+U can choose the wrong magnetic order, or give one to a crystal that really has none."], "caution": "The crystal's structure or ground state is in some doubt; see the notes after the results.", "structure": {"cell": {"a": 6.422, "b": 6.388, "c": 6.09}, "sites": [["Mn", "2a", 0, 0, 0], ["Ta", "2d", 0, 0, 0.5], ["V", "4l", 0, 0.5, 0.2437], ["O", "4i", 0, 0.3053, 0], ["O", "4j", 0, 0.306, 0.5], ["O", "8o", 0.2075, 0, 0.2588]], "relaxed_in": "r²SCAN+U (U = 1.7 eV on Mn and 1 eV on V)", "starting_structure": "a calculated one from the Alexandria database"}, "values": {"mean_charges_e": {"Mn": 1.88, "Ta": 3.07, "V": 2.25, "O": -1.18}, "charges_of_unlike_sites_e": {"O1": -1.12, "O2": -1.21, "O3": -1.2}, "mean_basin_volumes_Å3": {"Mn": 7.9, "Ta": 8.8, "V": 6.9, "O": 11.8}}, "ground_state": {"method": "r²SCAN+U", "program": "our DFT code", "energy_above_hull_meV_per_atom": 47, "magnetic_order": "ferromagnetic"}, "notes_on_the_results": {"notes": ["The remaining notes are on the crystal's structure and ground state.", "The gap depends on the magnetic order: on the k-points of the final runs in r²SCAN+U, an order with opposed spins at +5.5 meV per Mn or V atom has a gap about 0.5 eV wider than the given order's."]}, "run_times": {"this_property": ["Our DFT code, r²SCAN+U single point with Bader charges (12 atoms, 288 k-points, spin-polarised): 1.8 min on 4 vCPUs (Intel Xeon)."]}}